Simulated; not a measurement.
{"film": "amorphous In–Zn oxide (In:Zn = 5:1)", "defect": "one added H", "method": "Plane-wave PAW DFT in VASP 6.6.1, with the potentials In_d, Ga_d_GW, Zn, O and H, at 450 eV, in a periodic amorphous cell of about 72 metal atoms, made self-consistent at the one k-point (¼, ¼, ¼). Each run begins with a rough one in PBEsol, which in a charged cell gives a BRMIX warning, as it starts from neutral atoms. Every run is a single point at a structure that r²SCAN relaxed in our DFT code, in a cell that a learned potential had quenched. A defect's structure is a minimum from a search about one site. It needn't be the lowest there, nor its charge the stable one. The cell has one defect for about 100 O, and a uniform background cancels any charge. Its O are matched to the perfect film's by the least movement, which also names any vacant site, and a distance from the defect is from the nearest of that site and its H. r²SCAN and LAK are meta-GGAs, and HSE06 is a screened hybrid. A quadrupole coupling, as NMR sees it, is C_Q = eQV_zz/h, where V_zz is the largest principal value in size of the electric field gradient at the nucleus, with the atoms at rest and no spin. η is that tensor's asymmetry, from 0 to 1, and near 1 the sign of C_Q means little. Q is 2.85783 for ²H, −25.58 for ¹⁷O, 772 for ¹¹⁵In, 107 for ⁷¹Ga and 122 for ⁶⁷Zn, in mb (Pyykkö, Mol. Phys. 116, 1328, 2018), the last good to 8%. The cores are frozen, so their polarisation is left out. The atoms described are any H, any hydroxyl's O, the nearest metal to any H on metal and, where electrons are trapped, the nearby metal or pair of metals whose spheres gain most s electrons in r²SCAN. Beside an H, those must also match the metals that hold the electrons in our DFT code. If that leaves no O or no metal, the most changed one is added, which is that within 4 Å whose 1s level the defect moves most, up or down. In, Ga and Zn count as bonded to O within 2.65, 2.35 and 2.5 Å, and to H within 2.45, 2.2 and 2.25, and H to O within 1.3.", "film's_making": "The film is modelled by 7 cubic, periodic and stoichiometric cells of 174 atoms, with no surface and no hydrogen of their own. A learned potential cooled each from a melt, at 30 K/ps from 1,900 to 700 K, at no pressure. Most compositions were cooled more slowly, but those like this one then tend to crystallise. 1 more of this film's cells was dropped for beginning to crystallise. r²SCAN relaxed the cells to zero pressure, though a cube keeps a shear stress of about 1 GPa, and aged them: it put a vacancy (neutral, and +2) or a proton at each O, or a hydride beside each metal atom, relaxed, undid that and relaxed again, and kept any form that was over 0.04 eV lower with no O–O or metal–metal bond. A wider search can still find lower ones. A sputtered or ALD film isn't made so, and its structure may differ.", "known_errors": "Against PySCF's r²SCAN with all electrons in 11 small molecules, the gradients at In, Ga and Zn were on average 10 to 12% too small with the usual potentials, and 2 to 4% with semicore ones, which free the next s and p shells. With either they were about 4% too small at O, and 3% too large at H. In four cells of amorphous InGaZnO₄, semicore potentials raised In's by 10%, Ga's by 9% and Zn's by 4%. No value here is corrected for that. In five defects' cells with the usual potentials, a cutoff of 600 eV or four k-points moved an element's in r²SCAN by under 1% on average. No larger cell was tried, and no second code has repeated a film.", "lab_check": "Against seven measured couplings of Zn, Ga and O in crystalline oxides and hydroxides, r²SCAN's median miss was 20%, which misses our bar of 15%, LAK's 20% and HSE06's 18%. r²SCAN's were 20 to 26% too small at three Ga, 43% at the one Zn, and up to 17% too large at three O. With semicore potentials, which we tried afterwards, its median miss was 18%. We found none at In or H, or in a film.", "series": "Quadrupole couplings: added H atoms in amorphous In–Zn oxide (In:Zn = 5:1)", "cell": {"name": "cell 7, site 101", "atoms_with_no_defect": "In60 Zn12 O102", "side_Å": 13.26, "film's_density_g/cm³": 6.63}, "charge": "−1", "hydrogen_is": "a hydroxyl", "atoms_within_4_Å_of_the_defect_or_described_below,_by_their_numbers_in_this_cell,_xyz_in_Å": "H 174: 0.00 0.00 0.00; O 157: 0.87 0.37 -0.21; O 101: -2.02 -0.40 0.68; In 32: -0.57 -1.38 1.94; Zn 71: 0.31 1.13 -2.17; In 23: 1.20 1.95 1.39; O 135: -0.01 0.54 2.69; O 124: -1.68 1.57 -1.68; In 22: -2.33 1.62 0.45; O 93: -0.43 2.83 0.35; In 30: 2.35 -1.09 -1.35; O 154: 0.84 -2.38 -1.86; In 21: -0.02 -3.25 -0.12; O 158: 2.23 0.81 -2.34; O 98: 2.72 -2.25 0.50; In 37: -3.16 -1.66 -0.44; O 152: -0.47 -0.03 -3.63; O 90: 2.79 0.80 2.27", "about_this_form": ["In r²SCAN this form's highest filled level lies over the conduction edge or within 0.3 eV of it, so in a larger cell the band may take its electrons.", "Its H is bonded as at charge +1, and metals nearby trap the two further electrons. Except in Ga-rich films with no In, such forms nearly always lie over their site's form at +1 in HSE06, even with the Fermi level at the conduction edge."], "nuclei": [{"nucleus": "²H of atom 174", "is": "a hydroxyl's H", "neighbours_(and_how_many_O_each_metal_has)": "nearest O at 0.970 and 2.16 Å; its O has Zn at 2.18 Å (5 O), In at 2.27 Å (6 O), In at 2.37 Å (6 O)", "C_Q_MHz": {"r²SCAN": 0.283, "LAK": 0.283, "HSE06": 0.284}, "η": {"r²SCAN": 0.02, "LAK": 0.02, "HSE06": 0.02}}, {"nucleus": "¹⁷O of atom 157", "is": "a hydroxyl's O", "neighbours_(and_how_many_O_each_metal_has)": "Zn at 2.18 Å (5 O), In at 2.27 Å (6 O), In at 2.37 Å (6 O); H at 0.970 Å", "from_the_defect_Å": 0.97, "in_the_perfect_film": "Zn at 2.02 Å (4 O), In at 2.11 Å (5 O), In at 2.12 Å (5 O), In at 2.44 Å (6 O)", "moved_from_there_Å": 2.3, "in_the_perfect_film_in_r²SCAN": {"C_Q_MHz": -2.87, "η": 0.96}, "C_Q_MHz": {"r²SCAN": -6.31, "LAK": -6.64, "HSE06": -6.28}, "η": {"r²SCAN": 0.41, "LAK": 0.36, "HSE06": 0.46}}, {"nucleus": "¹¹⁵In of atom 21", "is": "a metal with a share of the trapped electrons", "neighbours": "O at 2.13, 2.18, 2.29 and 2.38 Å; nearest metal In at 2.83 Å", "from_the_defect_Å": 3.25, "in_the_perfect_film": "O at 2.11, 2.12, 2.13, 2.17 and 2.17 Å; nearest metal Zn at 3.33 Å", "moved_from_there_Å": 0.32, "s_electrons_gained_in_r²SCAN": 0.13, "in_the_perfect_film_in_r²SCAN": {"C_Q_MHz": 189, "η": 0.74}, "C_Q_MHz": {"r²SCAN": -299, "LAK": -316, "HSE06": -321}, "η": {"r²SCAN": 0.86, "LAK": 0.8, "HSE06": 0.83}}, {"nucleus": "¹¹⁵In of atom 32", "is": "a metal with a share of the trapped electrons", "neighbours": "O at 2.04, 2.13, 2.16 and 2.38 Å; nearest metal In at 2.83 Å", "from_the_defect_Å": 2.45, "in_the_perfect_film": "O at 2.04, 2.07, 2.11, 2.15 and 2.29 Å; nearest metal In at 3.30 Å", "moved_from_there_Å": 0.48, "s_electrons_gained_in_r²SCAN": 0.1, "in_the_perfect_film_in_r²SCAN": {"C_Q_MHz": 218, "η": 0.5}, "C_Q_MHz": {"r²SCAN": 185, "LAK": 194, "HSE06": 198}, "η": {"r²SCAN": 0.82, "LAK": 0.94, "HSE06": 0.89}}], "other_atoms_within_4_Å": {"columns": "the atom (and its neighbours), its distance from the defect in Å, C_Q in MHz in the perfect film in r²SCAN, the same here in r²SCAN, LAK and HSE06, and η here in r²SCAN", "rows": ["O 101 (In3) 2.16 2.73 4.58 4.07 4.93 0.34", "Zn 71 (5 O, was 4 O) 2.47 20.9 -20.7 -21.2 -21.2 0.60", "In 23 (6 O, was 5 O) 2.68 -211 179 175 187 0.96", "O 135 (In4) 2.75 -2.18 -1.57 -1.37 -1.67 0.54", "O 124 (In3Zn) 2.85 1.92 2.76 2.56 2.95 0.63", "In 22 (5 O) 2.87 181 126 122 133 0.83", "O 93 (In3Zn) 2.88 -3.76 -2.84 -2.68 -3.04 0.57", "In 30 (6 O) 2.93 160 357 355 375 0.89", "O 154 (In2Zn, was In3Zn) 3.14 1.40 3.51 3.22 3.72 0.50", "O 158 (In3Zn, was In2Zn) 3.33 -3.31 -1.25 -1.27 -1.21 0.38", "O 98 (In4) 3.57 -2.58 -2.13 -2.03 -2.25 0.64", "In 37 (5 O, was 6 O) 3.60 -175 89 88 96 0.90", "O 152 (In2Zn2, was InZn2) 3.66 -2.84 2.03 1.84 2.14 0.52", "O 90 (In4) 3.68 2.66 1.79 1.66 1.91 0.17"]}, "run_times": ["r²SCAN ground state, with core levels and field gradients, in VASP, 2 runs (174 to 175 atoms): 468 to 636 s each on 16 vCPUs (Intel Xeon).", "LAK ground state, with core levels and field gradients, in VASP (175 atoms): 966 s on 16 vCPUs (AMD EPYC).", "HSE06 ground state, with core levels and field gradients, in VASP (175 atoms): 2,854 s on 16 vCPUs (AMD EPYC)."]}